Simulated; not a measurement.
{"formula": "Fe3C", "space_group": "Pnma", "property": "relaxed structure and ground state", "method": {"name": "RPBE", "program": "dft", "in_general": "The crystal is relaxed with density functional theory in a plane-wave PAW code, using RPBE, a GGA functional, with spin. DFT starts from a learned potential's guess (PET-MAD or PET-OMat) where that lies near the starting structure, and from the starting structure too where the guess goes far. A few collinear magnetic orders are tried wherever a moment survives, and the relaxation keeps the starting symmetry unless such an order lowers it. All this is at 0 K, for perfectly ordered crystals, without zero-point energy, spin–orbit coupling, a Hubbard U or long-range dispersion forces."}, "values": {"volume_Å3_per_atom": 9.73, "density_g_per_cm3": 7.66, "formation_energy_eV_per_atom": 0.088, "band_gap_eV": 0.0, "magnetic_order": "ferromagnetic", "net_spin_moment_μB_per_formula_unit": 5.84, "largest_atomic_spin_moment_μB": 1.96}, "structure": {"cell": {"a": 5.075, "b": 6.774, "c": 4.527}, "sites": [["Fe", "4c", 0.0369, 0.25, 0.165], ["Fe", "8d", 0.1749, 0.0683, 0.6703], ["C", "4c", 0.3758, 0.25, 0.9387]], "relaxed_in": "RPBE", "starting_structure": "a measured one from the Crystallography Open Database", "before_relaxation": {"space_group": "Pnma", "cell": {"a": 5.092, "b": 6.741, "c": 4.527}, "sites": [["Fe", "4c", 0.0388, 0.25, 0.1578], ["Fe", "8d", 0.1834, 0.0689, 0.6656], ["C", "4c", 0.3764, 0.25, 0.9426]]}}, "measured": ["Measured at an unlisted temperature: a = 5.092 Å, b = 6.741 Å and c = 4.527 Å (Fruchart et al., Journal of Solid State Chemistry, 1984; COD 1008725). The relaxed volume is 0.1% larger. In the measured cell, the relaxed fractional coordinates put every atom within 0.05 Å of its measured place."], "notes_on_the_results": {"notes": ["Relaxed Fe₃C: space group Pnma, 16 atoms in the primitive cell, 9.73 Å³ per atom, 7.66 g/cm³", "Neighbours: Fe1 has 2 C at 1.97 and 2.00 Å (145° apart) and 12 Fe at 2.52 to 2.69 Å. Fe2 has 3 C (1 at 2.01, 1 at 2.02 and 1 at 2.41 Å, the nearest two 99° apart) and 11 Fe at 2.46 to 2.69 Å. C has 8 Fe (6 at 1.97 to 2.02 and 2 at 2.41 Å).", "Formation energy: 0.088 eV per atom, from ferromagnetic bcc Fe (space group Im-3m) and graphite (space group P6_3/mmc).", "Magnetism: ferromagnetic, with a net moment of 5.84 μB per formula unit (μ₀M = 1.748 T). The moments within atomic spheres, whose radii are about 0.4 of each atom's shortest bond and so grow with it, are Fe1 1.96, Fe2 1.91, C −0.14 μB.", "This is the lowest state found from 17 collinear starts. On the structure relaxed from parallel spins, rougher runs with fewer k-points give the states these energies in meV per Fe, by the share of pairs that are opposed: parallel, 0; none of Fe2–Fe2 at 2.46 Å, none of Fe1–Fe2 at 2.52 Å, all of Fe2–Fe2 at 2.53 Å and all at 2.56 Å, +100; all of Fe2–Fe2 at 2.46 Å, half of Fe1–Fe2 at 2.52 Å, none of Fe2–Fe2 at 2.53 Å and none at 2.56 Å, +105. With each relaxed and with the full k-points, the best other state (none of Fe2–Fe2 at 2.46 Å, all of Fe1–Fe2 at 2.52 Å, all of Fe2–Fe2 at 2.53 Å and all at 2.56 Å) lies 90 meV per Fe higher. The list leaves out further states, from +108 up.", "Band gap (RPBE): none, so it is a metal. The density of states at the Fermi level, averaged over about 0.1 eV, is 0.62 per eV per atom. Its spin polarisation is 9%, in favour of the minority spin."]}, "run_times": {"this_calculation": ["RPBE single point, 14 runs (16 atoms): from 20 s (200 k-points, light settings) to 2.8 min (200 k-points, spin-polarised, light settings) on 4 vCPUs, summing to 25 min.", "RPBE single point, 7 runs (spin-polarised): from 9 s (16 atoms, 200 k-points, light settings) to 44 s (16 atoms, 560 k-points) on 16 vCPUs, summing to 3.3 min.", "RPBE relaxation, 3 runs (16 atoms, 240 k-points, spin-polarised): from 1.8 min (9 steps) to 3.1 min (7 steps) on 16 vCPUs, summing to 6.8 min.", "RPBE single point with band energies (16 atoms, 560 k-points, bands at 250 k-points, spin-polarised): 39 s on 16 vCPUs (AMD EPYC).", "Together these used 4.5 vCPU-hours."]}}